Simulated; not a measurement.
{"reaction": "[V(H₂O)₆]³⁺ + H₃SiO₄⁻ ⇌ [V(H₃SiO₄)(H₂O)₅]²⁺ + H₂O", "what": "Binding of H₃SiO₄⁻, to give V(III) with 1 × silicate, at a net charge of +2", "ligand": {"name": "silicate", "as_a_neutral_molecule": "H₄SiO₄", "SMILES_without_its_movable_protons,_and_with_its_donors_numbered": "[O-:1][Si]([O-:2])([O-:3])[O-:4]"}, "about": "An equilibrium in water at 25 °C and infinite dilution, of the sort that decides what wet etches, cleans and polishes dissolve and keep in solution. A complex here has one central atom, and is given in its lowest form found, with whatever number of bound waters that has. Ions and ligands are crossed to fill series, so many of these species would really precipitate, polymerise or react further, or form too slowly to be seen, and none of that is considered.", "series": ["Binding of H₃SiO₄⁻, to give M(III) with 1 × silicate, at a net charge of +2", "Binding of L, with a charge of −1, to give V(III) with 1 × L, at a net charge of +2", "Binding of H₃SiO₄⁻, to give V(III) with n × silicate, at a net charge of +3 − n"], "method": {"solvent": "There are two models of the water, both inside a continuum. The fuller one gives each solute 12 explicit outer waters, beyond any that are bound to its centre. The other has no outer waters. The continuum has no hydrogen bonds, and hydrates small or highly charged ions too weakly, so without outer waters a reaction that neutralises charge is often too favourable by many powers of ten.", "structures": "The learned potential OrbMol-v2, with a cheap continuum and corrections from DFT, searched the number of bound waters, the donors, the protons' places, the shape and the conformation. The lowest forms were then relaxed in B3LYP-D4 by PySCF, in C-PCM water with SMD's radii, with def2-SVP on H to F, def2-TZVP on heavier atoms (less the main groups' f functions), and diffuse functions on N, chalcogens and halogens. They were ranked by their free energy in ωB97M-V, the main method, less 8 kJ/mol for each bound water, which is our estimate of its gain from outer waters. The lowest was given outer waters, as were any close second and any likely form with one or two more bound waters, which may last only among outer ones. The lowest of those was then taken, by that method and the potential's vibrations, or by DFT's own where those were in doubt. It's used in every method. The model with no outer waters uses the form from which that cluster was begun, which needn't be its own lowest. Except under its clusters, a species is described below as it is with no outer waters.", "outer_waters": "The learned potential searched about 250 arrangements of the outer waters on that form, and B3LYP-D4 relaxed the whole of the likeliest cluster in which the solute keeps its protons and ligands. Its vibrations are from one-sided differences of DFT's forces, less the potential's estimate of their anharmonic error. A solute X has the chemical potential of X(H₂O)₁₂, less that of (H₂O)₁₂ at a twelfth of the liquid's concentration. One minimum so stands for the liquid's many arrangements. Bound waters may come off as it relaxes, which leaves more than 12 outer ones, and those further ones are subtracted at water's own chemical potential. The solute's conformation isn't searched again among the waters, so it may keep an inner hydrogen bond that they would really open. A free ligand, or an ion with only water's ligands, usually has the mean of two or three independent searches. Any CCSD(T) value with outer waters is ωB97M-V's, plus what CCSD(T) changes in the reaction without them, in which each proton is for this counted as H₃O⁺ less H₂O. There is none if a species has another form among the waters.", "free_energies": "All methods share the terms for nuclear motion: a rigid rotor with B3LYP-D4's unscaled harmonic vibrations, from differences of its forces, with Grimme's free-rotor entropy for modes under about 100 cm⁻¹. Small imaginary wavenumbers, which waters' nearly free turns often give, count as real. The terms include the spin's multiplicity and the symmetry number, which for a complex and its clusters is that of its donors on the nearest ideal polyhedron, halved if it's chiral and its ligand isn't. A linear complex has the whole molecule's, if that is larger. Other forms, conformers and orbital degeneracy aren't counted. Solutes are at 1 mol/L, and water is the pure liquid.", "energies": "Final energies are single points by PySCF, in the def2-TZVPD basis with density fitting, in SMD's continuum of water at 25 °C, with SMD18's radii for Br and I and at least 2 Å for each metal. Elements past Kr have def2's scalar-relativistic core potentials, and there is no other relativity, no spin–orbit coupling and no counterpoise correction. The second continuum is C-PCM, with 1.2 times the van der Waals radii (1.32 Å for H, and at least 2.4 Å for metals) and no surface tensions. The values in a vacuum are on the same structures. There most ions with two or more negative charges don't bind their last electrons, which only the basis holds in. Open shells are unrestricted. Several fillings of the centre's open shell were tried where its levels lie close.", "water": "With outer waters, a water molecule's chemical potential is the step from (H₂O)₁₂ to (H₂O)₁₃, by the means of about 16 searches of each. Without them, it's that of one molecule in the continuum, at 55.34 mol/L.", "properties": "Charges, spins and Wiberg's bond orders are of ωB97M-V's orbitals in SMD, in intrinsic atomic orbitals that are built on the free atoms' Hartree–Fock orbitals. The frontier levels are that calculation's too, where the lowest empty one is often a diffuse state, and the dipole is about the centre of mass.", "tests": "Of 464 species that were searched again with twice the starts, 13 came out over 14 kJ/mol lower with outer waters, which is 2.5 powers of ten in a constant, and 13 as much higher. The largest fall was 25 kJ/mol. Of 925 searches of outer waters on ions that had several, 1 ended over 25 kJ/mol above their middle one, or the lower of two. Such a stray is left out, but wouldn't be noticed in a complex with a ligand, which nearly always has only one. In 189 reactions with no outer waters, ωB97M-V/def2-QZVPPD was 2.9 kJ/mol from the main method on average (4.2% of their free energies' mean size). In 189 reactions with no outer waters, ωB97M-V by Psi4 was 0.9 kJ/mol from the main method on average (1.3% of their free energies' mean size).", "runs": "The runs below include those on rival forms, whose warnings needn't apply to the forms that are used."}, "results": [{"model": "with 12 outer waters", "equation": "[V(H₂O)₆]³⁺ + H₃SiO₄⁻ ⇌ [V(H₃SiO₄)(H₂O)₅]²⁺ + H₂O", "known_error": "Against 553 binding constants that were measured, or follow from measured constants, ωB97M-V's values with 12 outer waters were 2.5 powers of ten off on average (50% of their mean size), with a mean error of +1.8. The other methods' average misses were: PBE0-D3(BJ) 3.3, r²SCAN-D4 2.9, CCSD(T) 2.5 (on 131). Between like-charged cases that differ only in the ion or the ligand, the 2741 changes were off by 67% of their measured mean size, and 92% of the 1754 of a power of ten or more had the right sign. Within one oxidation state, the 2708 changes were off by 67% of their measured mean size, and 92% of the 1736 of a power of ten or more had the right sign. The check of ωB97M-V, whose marks were 2 powers of ten, 50% and 85%, was missed. For the 270 with a ligand that we class, like this one, as binding by one donor, the mean error was +0.3, with a standard deviation of 1.9. For the 51 with this case's charges, the mean error was +0.3, with a standard deviation of 2.1. For the 5 with this ligand, the mean error was −0.6, with a standard deviation of 1.7. Too few have this ion to give an error for those.", "scatter": "Independent searches of one solute's outer waters scatter by about 6 kJ/mol, which here is a standard deviation of about 1.3 in the value.", "log₁₀ K of binding": {"ωB97M-V": 6.7, "PBE0-D3(BJ)": 5.9, "r²SCAN-D4": 5.6}, "agreement": "The 3 methods agree in sign, and span 1.1, or 16% of ωB97M-V's value. They share the structures and the model of the water, whose errors aren't in that spread."}, {"model": "with no outer waters", "equation": "[V(H₂O)₆]³⁺ + H₃SiO₄⁻ ⇌ [V(H₃SiO₄)(H₂O)₅]²⁺ + H₂O", "known_error": "Against 553 binding constants that were measured, or follow from measured constants, ωB97M-V's values with no outer waters were 9.3 powers of ten off on average (185% of their mean size), with a mean error of +9.3. The other methods' average misses were: PBE0-D3(BJ) 10.0, r²SCAN-D4 10.1, LC-ωPBE-D3(BJ) 10.4, CCSD(T) 9.1 (on 188). Between like-charged cases that differ only in the ion or the ligand, the 2741 changes were off by 121% of their measured mean size, and 93% of the 1754 of a power of ten or more had the right sign. Within one oxidation state, the 2708 changes were off by 120% of their measured mean size, and 93% of the 1736 of a power of ten or more had the right sign. The check of ωB97M-V, whose marks were 2 powers of ten, 50% and 85%, was missed. For the 270 with a ligand that we class, like this one, as binding by one donor, the mean error was +6.9, with a standard deviation of 5.1. For the 51 with this case's charges, the mean error was +10.5, with a standard deviation of 5.4. For the 5 with this ligand, the mean error was +8.7, with a standard deviation of 4.0. Too few have this ion to give an error for those.", "log₁₀ K of binding": {"ωB97M-V": 20.9, "PBE0-D3(BJ)": 22.0, "r²SCAN-D4": 22.6, "LC-ωPBE-D3(BJ)": 21.4}, "agreement": "The 4 methods agree in sign, and span 1.7, or 8% of ωB97M-V's value. They share the structures and the model of the water, whose errors aren't in that spread.", "in_another_continuum": {"ωB97M-V in C-PCM": 32.5}}], "free_energy's_parts_kJ_per_mol": {"ωB97M-V energy in a vacuum": -1495.8, "ωB97M-V SMD solvation": 1351.7, "B3LYP-D4 nuclear motion, with spin and symmetry": 24.7, "total with no outer waters": -119.3, "ωB97M-V change to the model with outer waters": 80.8, "total with 12 outer waters": -38.5}, "species": [{"species": "[V(H₂O)₆]³⁺", "spin": "triplet", "spins_tried": ["triplet"], "ωB97M-V_⟨S²⟩": 2.004, "coordination_number": 6, "shape": "octahedral", "bonds_to_the_centre": [{"donor": "H₂O", "B3LYP-D4_lengths_Å": [2.014, 2.016, 2.017, 2.018, 2.018, 2.019], "ωB97M-V_bond_orders": [0.4, 0.39, 0.39, 0.39, 0.39, 0.39]}], "ωB97M-V_charges_e": {"V": 1.59, "H₂O, on average": 0.24}, "ωB97M-V_spin_on_the_centre": 1.97, "most_positive_proton": {"on": "O", "ωB97M-V_charge_e": 0.457, "B3LYP-D4_bond_length_Å": 0.973}, "ωB97M-V_levels_eV": {"highest filled": -11.356, "lowest empty": -1.469}, "ωB97M-V_dipole_D": 0.09, "ωB97M-V_SMD_solvation_energy_kJ_per_mol": -1958.1, "B3LYP-D4_zero_point_energy_kJ_per_mol": 390.8, "B3LYP-D4_symmetric_stretch_of_the_bonds_to_the_centre_cm⁻¹": 462, "symmetry_number": 24, "searched": {"relaxations by the learned potential": 396, "constitutions ranked by DFT": 11, "forms that DFT began to relax": 12}, "other_forms": [{"form": "[V(H₂O)₇]³⁺", "spin": "triplet", "shape": "capped octahedral", "donors": {"H₂O": 7}, "free_energy_above_it_with_no_outer_waters_kJ_per_mol": {"ωB97M-V": 31.0, "PBE0-D3(BJ)": 37.1, "r²SCAN-D4": 25.1, "LC-ωPBE-D3(BJ)": 40.8}}], "its_clusters_with_outer_waters": [{"hydrogen_bonds_given_to_the_outer_waters": 12, "hydrogen_bonds_taken_from_them": 0, "ωB97M-V_charge_on_them_e": 1.01, "B3LYP-D4_bonds_to_the_centre_Å": {"H₂O": [1.997, 2.002, 2.017, 2.025, 2.027, 2.049]}, "ωB97M-V_chemical_potential_less_that_with_no_outer_waters_kJ_per_mol": -100.6}, {"hydrogen_bonds_given_to_the_outer_waters": 12, "hydrogen_bonds_taken_from_them": 0, "ωB97M-V_charge_on_them_e": 1.0, "B3LYP-D4_bonds_to_the_centre_Å": {"H₂O": [1.995, 2.015, 2.022, 2.028, 2.03, 2.049]}, "ωB97M-V_chemical_potential_less_that_with_no_outer_waters_kJ_per_mol": -93.8}, {"hydrogen_bonds_given_to_the_outer_waters": 12, "hydrogen_bonds_taken_from_them": 0, "ωB97M-V_charge_on_them_e": 1.02, "B3LYP-D4_bonds_to_the_centre_Å": {"H₂O": [1.991, 2.0, 2.016, 2.017, 2.039, 2.046]}, "ωB97M-V_chemical_potential_less_that_with_no_outer_waters_kJ_per_mol": -111.9}]}, {"species": "H₃SiO₄⁻", "spin": "singlet", "the_ligands'_movable_protons_are_on": {"O": 3}, "most_positive_proton": {"on": "O", "ωB97M-V_charge_e": 0.409, "B3LYP-D4_bond_length_Å": 0.968}, "ωB97M-V_most_negative_donor's_charge_e": -1.24, "ωB97M-V_levels_eV": {"highest filled": -9.673, "lowest empty": 0.75}, "ωB97M-V_dipole_D": 2.56, "ωB97M-V_SMD_solvation_energy_kJ_per_mol": -328.1, "B3LYP-D4_zero_point_energy_kJ_per_mol": 118.1, "symmetry_number": 3, "searched": {"relaxations by the learned potential": 176, "constitutions ranked by DFT": 1, "forms that DFT began to relax": 5}, "its_clusters_with_outer_waters": [{"hydrogen_bonds_given_to_the_outer_waters": 3, "hydrogen_bonds_taken_from_them": 6, "ωB97M-V_charge_on_them_e": -0.26, "ωB97M-V_chemical_potential_less_that_with_no_outer_waters_kJ_per_mol": -28.3}, {"hydrogen_bonds_given_to_the_outer_waters": 3, "hydrogen_bonds_taken_from_them": 6, "ωB97M-V_charge_on_them_e": -0.26, "ωB97M-V_chemical_potential_less_that_with_no_outer_waters_kJ_per_mol": -24.0}, {"hydrogen_bonds_given_to_the_outer_waters": 3, "hydrogen_bonds_taken_from_them": 6, "ωB97M-V_charge_on_them_e": -0.25, "ωB97M-V_chemical_potential_less_that_with_no_outer_waters_kJ_per_mol": -29.5}]}, {"species": "[V(H₃SiO₄)(H₂O)₅]²⁺", "spin": "triplet", "spins_tried": ["triplet"], "ωB97M-V_⟨S²⟩": 2.006, "coordination_number": 6, "shape": "octahedral", "opposite_each_other": ["H₂O and H₂O", "H₂O and H₂O", "H₂O and O of H₃SiO₄"], "bonds_to_the_centre": [{"donor": "O of H₃SiO₄", "B3LYP-D4_lengths_Å": [1.861], "ωB97M-V_bond_orders": [0.75]}, {"donor": "H₂O", "B3LYP-D4_lengths_Å": [2.04, 2.066, 2.071, 2.078, 2.081], "ωB97M-V_bond_orders": [0.36, 0.35, 0.32, 0.32, 0.33]}], "ωB97M-V_charges_e": {"V": 1.52, "H₃SiO₄": -0.42, "H₂O, on average": 0.18}, "ωB97M-V_spin_on_the_centre": 1.97, "the_ligands'_movable_protons_are_on": {"O": 3}, "most_positive_proton": {"on": "O", "ωB97M-V_charge_e": 0.451, "B3LYP-D4_bond_length_Å": 0.972}, "ωB97M-V_levels_eV": {"highest filled": -10.12, "lowest empty": -0.623}, "ωB97M-V_dipole_D": 15.19, "ωB97M-V_SMD_solvation_energy_kJ_per_mol": -903.8, "B3LYP-D4_zero_point_energy_kJ_per_mol": 454.9, "symmetry_number": 4, "searched": {"relaxations by the learned potential": 220, "constitutions ranked by DFT": 14, "forms that DFT began to relax": 9}, "B3LYP-D4_harmonic_wavenumbers_cm⁻¹": "46 71 91 104 112 129 148 153 160 168 169 180 187 193 209 232 248 262 269 281 309 312 322 356 358 368 372 386 399 403 415 434 438 551 607 616 627 640 653 774 777 800 816 848 871 923 940 969 1568 1585 1587 1597 1599 3379 3482 3727 3732 3737 3769 3770 3795 3799 3804 3805 3806 3816", "B3LYP-D4_atoms_Å": "V 0.000 0.000 0.000; O -0.699 -0.501 -1.650; Si -2.159 -0.288 -2.312; O -2.349 1.349 -2.313; O -3.345 -0.894 -1.343; O -2.329 -0.986 -3.773; O -0.637 1.944 -0.286; O 0.847 0.777 1.724; O 1.886 0.256 -0.836; O -1.811 -0.364 0.958; O 0.594 -1.869 0.562; H -3.191 1.757 -2.569; H -3.636 -1.813 -1.453; H -1.649 -0.860 -4.452; H -1.300 2.014 -1.019; H 0.047 2.615 -0.454; H 0.295 1.096 2.457; H 1.646 0.383 2.111; H 2.408 1.031 -0.566; H 1.936 0.216 -1.806; H -2.169 0.360 1.500; H -2.541 -0.654 0.363; H 0.041 -2.401 1.159; H 1.523 -2.041 0.792", "its_clusters_with_outer_waters": [{"hydrogen_bonds_given_to_the_outer_waters": 10, "hydrogen_bonds_taken_from_them": 2, "ωB97M-V_charge_on_them_e": 0.75, "B3LYP-D4_bonds_to_the_centre_Å": {"O of H₃SiO₄": [1.915], "H₂O": [2.027, 2.028, 2.044, 2.055, 2.098]}, "ωB97M-V_chemical_potential_less_that_with_no_outer_waters_kJ_per_mol": -57.6}], "the_first_cluster's_B3LYP-D4_atoms_Å": "V 0.000 0.000 0.000; O -0.381 -0.509 -1.806; Si -1.722 -0.294 -2.691; O -2.143 1.296 -2.694; O -2.878 -1.181 -1.901; O -1.539 -0.824 -4.214; O -0.624 1.910 -0.429; O 0.383 0.675 1.872; O 1.947 0.392 -0.483; O -1.961 -0.450 0.594; O 0.577 -1.857 0.575; H -2.927 1.587 -2.146; H -3.787 -1.193 -2.235; H -1.460 -0.168 -4.957; H -1.037 2.027 -1.309; H -0.068 2.704 -0.198; H -0.061 1.497 2.213; H 1.312 0.631 2.231; H 2.427 1.208 -0.173; H 2.254 0.116 -1.373; H -2.452 0.338 0.967; H -2.507 -0.803 -0.147; H -0.050 -2.339 1.178; H 1.508 -1.959 0.920; O -1.441 -2.817 2.046; H -1.340 -2.734 3.007; H -1.878 -1.988 1.761; O 2.940 0.432 2.611; H 3.134 -0.446 2.197; H 3.183 0.353 3.546; O -0.850 2.970 2.504; H -0.795 3.368 3.386; H -0.281 3.516 1.911; O 3.140 -1.981 1.316; H 3.547 -2.058 0.410; H 3.435 -2.763 1.808; O 5.557 3.374 -0.104; H 5.937 2.839 -0.819; H 6.235 3.368 0.590; O -4.124 2.057 -1.087; H -4.421 2.968 -1.234; H -3.776 2.042 -0.166; O 3.119 2.441 0.720; H 3.234 1.875 1.515; H 4.017 2.753 0.450; O -3.123 1.758 1.501; H -3.785 1.685 2.205; H -2.376 2.281 1.881; O 0.844 3.885 0.555; H 1.742 3.470 0.641; H 0.972 4.745 0.128; O -1.357 0.917 -6.251; H -0.460 0.973 -6.617; H -1.557 1.821 -5.959; O 2.085 -1.022 -2.810; H 2.214 -0.685 -3.708; H 1.118 -0.935 -2.611; O 4.046 -2.231 -1.221; H 4.866 -1.752 -1.415; H 3.373 -1.836 -1.819"}], "run_times": ["a search by a learned potential (OrbMol-v2, with a cheap continuum), with single points by B3LYP-D4 in C-PCM water in PySCF, 3 runs (3 to 22 atoms): 18 to 143 s each on 8 vCPUs (AMD EPYC).", "relaxation of the likeliest forms by B3LYP-D4 in C-PCM water, in PySCF, 2 runs (22 atoms): 965 to 1,194 s each on 8 vCPUs (AMD EPYC, Intel Xeon).", "a search by a learned potential (OrbMol-v2, with a cheap continuum), with single points and forces by B3LYP-D4 in C-PCM water in PySCF, 2 runs (22 atoms): 249 to 253 s each on 8 vCPUs (AMD EPYC).", "relaxation of the likeliest forms by B3LYP-D4 in C-PCM water, in PySCF, 2 runs (3 to 8 atoms): 17 to 177 s each on 4 vCPUs (AMD EPYC).", "vibrations by B3LYP-D4 in C-PCM water, in PySCF, 2 runs (3 to 8 atoms): 5 to 91 s each on 4 vCPUs (AMD EPYC).", "def2-TZVPD single points in PySCF, in four functionals in SMD water, and in ωB97M-V also in C-PCM and a vacuum, 11 runs (3 to 24 atoms): 11 to 1,333 s each on 4 vCPUs (AMD EPYC, Intel Xeon).", "vibrations by B3LYP-D4 in C-PCM water, in PySCF, 3 runs (19 to 24 atoms): 336 to 874 s each on 16 vCPUs (AMD EPYC).", "a search of outer waters by a learned potential (OrbMol-v2, with a cheap continuum), 7 runs (44 to 60 atoms): 601 to 1,124 s each on 32 vCPUs (AMD EPYC, Intel Xeon).", "relaxation with outer waters by B3LYP-D4 in C-PCM water, in PySCF, 6 runs (44 to 55 atoms): 348 to 1,602 s each on 16 vCPUs (AMD EPYC, Intel Xeon).", "vibrations with outer waters by B3LYP-D4 in C-PCM water, in PySCF, 17 runs (44 to 60 atoms): 1,371 to 3,408 s each on 32 vCPUs (AMD EPYC, Intel Xeon).", "def2-TZVPD single points in PySCF, in three functionals in SMD water, 6 runs (44 to 55 atoms): 546 to 1,705 s each on 16 vCPUs (AMD EPYC, Intel Xeon).", "a search by a learned potential (OrbMol-v2, with a cheap continuum), with single points and forces by B3LYP-D4 in C-PCM water in PySCF (27 atoms): 867 s on 16 vCPUs (AMD EPYC).", "relaxation of the likeliest forms by B3LYP-D4 in C-PCM water, in PySCF (27 atoms): 2,384 s on 16 vCPUs (AMD EPYC).", "def2-TZVPD single points in PySCF, in four functionals in SMD water, and in ωB97M-V also in C-PCM and a vacuum (27 atoms): 997 s on 8 vCPUs (Intel Xeon).", "relaxation with outer waters by B3LYP-D4 in C-PCM water, in PySCF (60 atoms): 1,109 s on 32 vCPUs (AMD EPYC).", "def2-TZVPD single points in PySCF, in three functionals in SMD water (60 atoms): 1,579 s on 32 vCPUs (AMD EPYC)."]}